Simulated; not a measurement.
{"material": "amorphous Ge₃₂As₇Se₆₁", "nominal_atomic_percent": {"As": 7.0, "Ge": 32.0, "Se": 61.0}, "how_its_cells_were_made": "A learned potential (a NEP) cooled 6 melts of about 100 atoms (starting temperature 1200 K) at 0.7 K/ps, under 0.3 GPa, and another, PET-MAD, annealed them. VASP, in r²SCAN+rVV10 without spin, then relaxed each glass's atoms and volume at 0 K. The melts were cooled under a load, which was chosen to bring six trial glasses near their measured densities. So fast a quench leaves more disorder than a real glass has, and the composition may really crystallise or unmix.", "cells": 6, "density": {"method": "The volume that VASP's r²SCAN+rVV10 gave after the learned potential's quench.", "known_error": "It was about 4% under the measured density in 32 chalcogenide glasses and films.", "g_per_cm3": 4.29}, "thermal_conductivity": {"method": "Calculated by the harmonic theory of Allen and Feldman, in r²SCAN+rVV10 without spin, by our plane-wave PAW DFT code. That relaxed each cell's atoms again at its volume, to 0.003 eV/Å, and found its force constants by perturbation theory, at 300 eV and Γ. They were interpolated to 4×4×4 wavevectors, with the long-ranged forces of the Born charges. A mode's diffusivity sums its couplings to the others by the heat flux, and we gave that sum's delta function a Gaussian's standard deviation of 0.41 to 0.43 meV, which is four spacings of the lower half of the modes. The modes have Bose–Einstein statistics, and the structure is frozen at every temperature. Anharmonicity, the long free paths of sound waves, any electrons' heat and a film's interfaces are left out.", "known_error": "It usually reads low, and it failed its check on changes. For about 35 chalcogenide glasses and films at room temperature, it gave a median of about 0.75 of the measured value, and 0.6 to 1.15 for eight in ten. Most bulk selenides read about 0.7, as did Ge₂Sb₂Te₅, the best-measured film, while one laboratory's films and two Te-rich glasses mostly read high. It followed the changes among bulk Ge–Ga–Se glasses, but among like tellurides it did worse than assuming none. Other temperatures are unchecked, and many such glasses soften or crystallise below 600 K.", "numerical_tests": "In tests on about ten chalcogenide cells, another k-point moved the value at 300 K by up to 4%, and the recommended 500 eV by about 1% at most. Leaving out the Born charges' forces lowered it by 2 to 6%. VASP's force constants, with our own sum, gave 7% more in one cell. Twice the atoms moved GeSe₂'s by −1 ± 3%.", "cautions": ["Some of these results are doubtful; see the notes after them."], "at_300_k_w_per_m_k": 0.163, "its_standard_error_over_the_cells": 0.004, "by_cell_at_300_k_w_per_m_k": {"1": 0.174, "2": 0.152, "3": 0.169, "4": 0.153, "5": 0.162, "6": 0.167}, "thermal_diffusivity_at_300_k_mm2_per_s": 0.124, "by_temperature_w_per_m_k": {"100 K": 0.143, "150 K": 0.154, "200 K": 0.159, "250 K": 0.161, "300 K": 0.163, "400 K": 0.164, "500 K": 0.165, "600 K": 0.165}, "notes_on_the_results": {"cautions": ["In cell 1, some interpolated modes away from Γ are imaginary, and are left out."]}}, "minimum_thermal_conductivity": {"method": "Cahill and Pohl's formula, for comparison, with the speeds of sound from Voigt's averages of VASP's r²SCAN+rVV10 elastic constants. For those a learned potential proposed how the ions follow a strain.", "known_error": "It reads high. For about 35 chalcogenides, the value at 300 K was a median 1.3 times the measured one, and 1.1 to 2.1 for eight in ten. Such cells' Young's moduli average about 14% under the measured ones, so the speeds are probably a little low.", "longitudinal_and_transverse_speeds_km_per_s": [2.33, 1.27], "at_300_k_w_per_m_k": 0.28, "at_high_temperature_w_per_m_k": 0.28}, "thermodynamics": {"method": "Our harmonic sums over the same r²SCAN+rVV10 modes of our DFT code, at constant volume.", "known_error": "They weren't checked against measurements. They leave out anharmonicity, expansion, the glass transition and the configurational entropy.", "heat_capacity_j_per_g_k": {"100 K": 0.218, "150 K": 0.264, "200 K": 0.287, "250 K": 0.3, "300 K": 0.307, "400 K": 0.315, "500 K": 0.318, "600 K": 0.32}, "vibrational_entropy_at_300_k_j_per_k_and_mole_of_atoms": 39.7, "zero_point_energy_mev_per_atom": 28.3}, "vibrations": {"method": "Our sums over the same harmonic r²SCAN+rVV10 modes and Allen–Feldman diffusivities of our DFT code, with the cells pooled. A participation ratio is 1 where all atoms share a mode's energy equally.", "known_error": "They weren't checked against measurements. In four cells of various glasses, VASP's wavenumbers agreed within about 5 cm⁻¹ (root mean square). So small a cell describes the lowest band poorly, and overstates a localised mode's participation ratio.", "columns": ["per cent of the modes", "their mean diffusivity in mm²/s", "per cent of the conductivity at 300 K", "their mean participation ratio at Γ", "per cent of the infrared intensity at Γ, by the Born charges of every cell"], "by_wavenumber_per_cm": {"0 to 20": [2.2, 0.498, 9.4, 0.35, 0.1], "20 to 40": [7.5, 0.309, 19.8, 0.47, 0.7], "40 to 60": [9.5, 0.229, 18.5, 0.45, 1.4], "60 to 80": [10.7, 0.18, 16.3, 0.47, 2.5], "80 to 100": [10.4, 0.142, 12.5, 0.45, 4.0], "100 to 120": [8.2, 0.113, 7.8, 0.41, 3.9], "120 to 140": [5.4, 0.079, 3.6, 0.34, 2.5], "140 to 160": [2.8, 0.04, 0.9, 0.19, 3.0], "160 to 180": [2.1, 0.019, 0.3, 0.1, 3.6], "180 to 200": [5.9, 0.028, 1.3, 0.18, 5.9], "200 to 220": [5.4, 0.027, 1.2, 0.17, 7.5], "220 to 240": [5.2, 0.029, 1.2, 0.14, 16.8], "240 to 260": [6.1, 0.051, 2.4, 0.19, 19.5], "260 to 280": [6.5, 0.044, 2.1, 0.18, 12.5], "280 to 300": [6.3, 0.035, 1.6, 0.17, 8.0], "300 to 320": [5.2, 0.03, 1.1, 0.14, 7.1], "320 to 340": [0.8, 0.007, 0.0, 0.05, 1.2]}}, "dielectric_response": {"method": "Perturbation theory in r²SCAN+rVV10 by our DFT code, on one shifted k-point, with the ions' part from the harmonic modes at Γ. One soft mode can dominate that part in a cell, so these are medians over every cell.", "known_error": "These weren't checked against measurements, and defect levels in a quenched cell's gap can inflate them. In 99 chalcogenide cells the electronic constant was a median 6% above that of a method in VASP, and the static one 9%. In cells 1 and 6, the program warned that the k-points may be too few for this response.", "electronic_dielectric_constant": 7.16, "static_dielectric_constant": 10.9, "mean_born_charges_e": {"As": 1.17, "Ge": 2.34, "Se": -1.35}}, "run_times": ["r²SCAN+rVV10 relaxation, perturbation theory with a field and Allen–Feldman sums in our DFT code, 6 runs (96 to 101 atoms): 944 to 1,212 s each on 16 vCPUs (AMD EPYC, Intel Xeon)."]}